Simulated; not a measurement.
{"title": "Si₂H₆(g) → SiH₃* + SiH₃*, at two neighbouring top atoms (bare C and bare C) on otherwise H-covered 4H-SiC(000-1)", "sort": "dissociative adsorption", "process": "epitaxy on 4H-SiC from the vapour, or its doping, pretreatment or contamination", "equation": "Si₂H₆(g) → SiH₃* + SiH₃*", "surface": "H-covered 4H-SiC(000-1): the face that ends in C. Each dangling bond bears H, except at the reacting site. The site is two neighbouring top atoms (C and C), which are bare. What it costs to uncover a site isn't counted. In the equation, * marks a group on the surface.", "molecules": ["disilane"], "series": [{"series": "dissociative adsorption, as the reaction changes (crystal: 4H-SiC; face: (000-1); cover of the other sites: H; at two neighbouring top atoms (bare C and bare C))", "what_changes": "the reaction", "here": "Si₂H₆(g) → SiH₃* + SiH₃*"}, {"series": "dissociative adsorption, as the face changes (reaction: Si₂H₆(g) → SiH₃* + SiH₃*; crystal: 4H-SiC; cover of the other sites: H)", "what_changes": "the face", "here": "(000-1), at two neighbouring top atoms (bare C and bare C)"}], "method": {"slab": "The slab has 8 atomic layers, and was built at the bulk's r²SCAN+rVV10 lattice constants. Its lowest two layers are held, as is the underside's ending of H. The top's reconstruction and cover were chosen, and weren't tested against others. For this record DFT relaxed all but the 36 held atoms of the slab's 118 (Si₄₈C₄₈H₂₂), in a periodic cell of 10.65 by 10.65 Å at 120° (0.98 nm²) that is 27.5 Å high.", "dft": "Plane-wave PAW DFT in our DFT code, with a cutoff of 510 eV (around which the plane waves fade out), a 2×2 mesh of k-points shifted from Γ by 0.5 and 0.5 of a step, Gaussian smearing of 0.02 eV and a dipole correction. Each gas is one molecule in a box, at the same cutoff. Structures were converged on r²SCAN+rVV10's own forces, to 0.03 eV/Å unless a doubt says otherwise, by our optimiser, in which a learned potential only chooses the next point. Each energy is then a single point with a search for lower electronic states, magnetic ones included. The values in HSE06-D3(BJ), rev-vdW-DF2, RPBE and ωB97M-V are such single points on r²SCAN+rVV10's structures, and not those methods' own minima or saddles. RPBE has no dispersion term, so can put a state that dispersion binds, as it does a large adsorbed molecule, far too high.", "search": "Paths were searched with the potential PET-MAD (PET-MAD-S 1.6, learned from r²SCAN without spin), with D3(BJ) added. From 2 choices of reacting atoms it relaxed 292 poses with the bonds half made, tried to climb from 10 of them to saddles, and drove the bonds from 30 other starts, and found 30 paths, repeats included. 2 of the lowest paths were then tried in DFT. A path, or another reaction altogether, may exist.", "zero_point_terms": "They are harmonic, from the vibrations of 15 atoms at and around the reacting bonds, with all the others held. Each is for r²SCAN+rVV10's own states, and needn't suit a method whose value is between others.", "warnings": "The optimiser's points go through the program's interface for dynamics, which can warn of a trajectory's energy whenever the search jumps to an unrelated structure. A real change of electronic state at a given structure shows against its single point, and is then listed as a doubt."}, "known_errors": ["This sort of step missed our check against measurements. Against 3 measured activation energies of hydrides' and HCl's sticking on Si(001) and Ge(001), with zero-point terms added and the lowest of our mechanisms for each, r²SCAN+rVV10 was off by 0.33 eV on average (98% of their mean size), and too low in each. On the same structures the error was 0.26 eV (77%) in HSE06-D3(BJ), 0.21 eV (62%) in rev-vdW-DF2, 0.19 eV (57%) in RPBE. An apparent activation energy of sticking is only a rough measure of the saddle's energy from the gas.", "In 94 random steps of this kind, a second search with two to four times the tries found a path more than 0.1 eV lower, or one with no barrier, in 6, where barriers averaged 1.0 eV. Six slower ones hadn't ended, and neither search can find a mechanism that wasn't among its routes.", "On our structures, mostly of non-metals, VASP's single points repeated 133 of r²SCAN+rVV10's barriers to 0.008 eV on average (1% of their mean size), and 159 reaction energies to 0.012 eV (1%). A finer k-mesh moved such values by under 0.01 eV on average (under 1%), and by 0.17 eV at most.", "Energies are electronic ones, extrapolated to no smearing, with no zero-point, thermal or entropy terms and no spin–orbit coupling. They hold for this slab and coverage, and the slab's size wasn't varied for this case."], "reacting_bonds": {"where_the_product's_search_began": "SiH₃ goes to a surface C atom and SiH₃ to the other", "bonds_to_form": ["Si119–C1", "Si120–C6"], "bonds_to_break": ["Si119–Si120"]}, "outcome": "No path for this step was found, so the barrier is unknown. One search ended thus: “The search hadn't ended after 540 DFT calculations.” The product is the lowest that a separate search with the potential found, relaxed by DFT.", "values": [{"quantity": "barrier", "definition": "No path was found.", "eV": null}, {"quantity": "adsorption energy", "definition": "The energy of the adsorbed complex less that of the reactants apart. It's negative where the gas binds, before it reacts. Only places near the reacting sites were searched.", "eV": {"r²SCAN+rVV10": -0.36, "HSE06-D3(BJ)": -0.56, "rev-vdW-DF2": -0.38, "RPBE": 0.28, "ωB97M-V": -0.48}, "agreement": "The slab's 4 methods with dispersion agree on the sign, and span 0.20 eV, or 56% of r²SCAN+rVV10's value. RPBE, without dispersion, has the opposite sign to r²SCAN+rVV10.", "zero_point_term_to_add_eV": {"r²SCAN+rVV10": 0.02}}, {"quantity": "reaction energy", "definition": "The energy of the surface after the step less that of the reactants apart. It's negative where the step releases energy.", "eV": {"r²SCAN+rVV10": -4.42, "HSE06-D3(BJ)": -4.94, "rev-vdW-DF2": -4.47, "RPBE": -3.21, "ωB97M-V": -5.14}, "agreement": "The slab's 4 methods with dispersion agree on the sign, and span 0.72 eV, or 16% of r²SCAN+rVV10's value. RPBE, without dispersion, has the same sign as r²SCAN+rVV10.", "zero_point_term_to_add_eV": {"r²SCAN+rVV10": 0.16}}], "states": {"about": "All of these are r²SCAN+rVV10's, unless a key names another method. An atom's number is its place in the cell, and a bonded neighbour is any atom within about 1.3 times the sum of the covalent radii, which at a saddle can be a mere contact. Energies count from the surface before the step, with any arriving gas far away. Stiff vibrations are the harmonic ones above 1300 cm⁻¹, of the atoms around the reacting bonds alone. Bader's charges are left out where their basins were doubtful, and on a slab with covalent bonds between like atoms, where their signs can mislead. Löwdin's are on another scale, and are too positive by the electrons that their orbitals miss, as their mean shows. Atoms' moments are Hirshfeld's. A slab's gap and edges are those of the whole thin slab at its k-points, surface states and underside included, so they aren't the material's own. Those points omit Γ, so they can overstate even the slab's gap, and serve only to compare states. Where a molecule has no bound empty level, its LUMO is a state of its box. The dipole is the whole cell's, and is positive where its positive end is on top.", "in_order": [{"state": "the surface before the step", "is": "a minimum", "bonded_neighbours_Å": {"C1": "Si16 1.84, Si23 1.84, Si13 1.84", "C6": "Si16 1.84, Si20 1.84, Si17 1.84"}, "bader_charges_e": {"C1": -2.32, "C6": -2.32}, "loewdin_charges_e": {"C1": -0.8, "C6": -0.8, "mean of all atoms": 0.04}, "moments_muB": {"cell": 2.0, "C1": 0.59, "C6": 0.59, "Si16": 0.11}, "gap_eV": {"r²SCAN+rVV10": 1.25, "HSE06-D3(BJ)": 1.88}, "band_edges_from_the_vacuum_eV": {"r²SCAN+rVV10": {"highest_filled": -4.38, "lowest_empty": -3.13}, "HSE06-D3(BJ)": {"highest_filled": -4.73, "lowest_empty": -2.85}}, "dipole_e_Å": 1.0}, {"state": "the arriving gas", "is": "a molecule of Si₂H₆", "lengths_Å": {"Si119–Si120": 2.34}, "stiff_vibrations_per_cm": [2209, 2214, 2215, 2216, 2224, 2225], "bonded_neighbours_Å": {"Si119": "H124 1.48, H125 1.48, H126 1.48, Si120 2.34", "Si120": "H123 1.48, H122 1.48, H121 1.48, Si119 2.34"}, "loewdin_charges_e": {"Si119": 0.4, "Si120": 0.4, "mean of all atoms": 0.05}, "homo_lumo_gap_eV": {"r²SCAN+rVV10": 7.19, "HSE06-D3(BJ)": 7.45}}, {"state": "the adsorbed complex", "is": "a minimum off the path, the lowest that was found with the gas whole, which may lie at another site", "energy_eV": -0.36, "lengths_Å": {"Si119–Si120": 2.35, "Si120–C6": 3.43, "Si119–C1": 3.46}, "stiff_vibrations_per_cm": [2187, 2198, 2213, 2220, 2223, 2228], "bonded_neighbours_Å": {"C1": "Si16 1.84, Si23 1.84, Si13 1.84", "C6": "Si16 1.84, Si17 1.84, Si20 1.84", "Si119": "H124 1.48, H125 1.48, H126 1.49, Si120 2.35", "Si120": "H122 1.48, H123 1.48, H121 1.49, Si119 2.35"}, "bader_charges_e": {"C1": -2.32, "C6": -2.32, "Si119": 2.05, "Si120": 2.05, "sum over the atoms from the gas": -0.01}, "loewdin_charges_e": {"C1": -0.8, "C6": -0.8, "Si119": 0.38, "Si120": 0.38, "mean of all atoms": 0.04}, "moments_muB": {"cell": 2.0, "C1": 0.57, "C6": 0.57}, "gap_eV": {"r²SCAN+rVV10": 1.21, "HSE06-D3(BJ)": 1.84}, "dipole_e_Å": 0.9}, {"state": "the surface after the step", "is": "a minimum", "energy_eV": -4.42, "lengths_Å": {"Si119–C1": 1.87, "Si120–C6": 1.87, "Si119–Si120": 3.51}, "stiff_vibrations_per_cm": [2190, 2197, 2201, 2206, 2223, 2224], "bonded_neighbours_Å": {"C1": "Si119 1.87, Si13 1.89, Si16 1.89, Si23 1.89", "C6": "Si120 1.87, Si17 1.89, Si20 1.89, Si16 1.89", "Si119": "H125 1.48, H126 1.49, H124 1.49, C1 1.87", "Si120": "H123 1.48, H122 1.49, H121 1.49, C6 1.87"}, "bader_charges_e": {"C1": -2.89, "C6": -2.89, "Si119": 2.8, "Si120": 2.8, "sum over the atoms from the gas": 1.38}, "loewdin_charges_e": {"C1": -1.02, "C6": -1.01, "Si119": 0.68, "Si120": 0.67, "mean of all atoms": 0.04}, "gap_eV": {"r²SCAN+rVV10": 3.24, "HSE06-D3(BJ)": 3.81}, "band_edges_from_the_vacuum_eV": {"r²SCAN+rVV10": {"highest_filled": -4.8, "lowest_empty": -1.57}, "HSE06-D3(BJ)": {"highest_filled": -5.18, "lowest_empty": -1.36}}, "dipole_e_Å": 0.78}]}, "structures": {"about": "Positions in Å of the reacting groups and the atoms that hold them, with the vacuum along +z. The slab is periodic in its plane, so two bonded atoms may be printed a cell apart. The minima and saddles are r²SCAN+rVV10's.", "the surface before the step": "C1 3.55 0.00 15.49; C6 3.55 3.08 15.49; Si13 1.76 0.00 15.05; Si16 4.45 1.54 15.06; Si17 1.76 3.07 15.05; Si20 4.45 4.63 15.05; Si23 4.45 -1.55 15.05", "the surface after the step": "C1 3.55 -0.02 15.72; C6 3.55 3.09 15.72; Si13 1.78 -0.01 15.06; Si16 4.43 1.54 15.10; Si17 1.77 3.08 15.06; Si20 4.44 4.62 15.04; Si23 4.44 -1.55 15.04; Si119 3.59 -0.21 17.58; Si120 3.49 3.29 17.58; H121 4.83 3.13 18.21; H122 3.01 4.64 17.98; H123 2.55 2.35 18.22; H124 4.05 -1.56 17.99; H125 4.54 0.73 18.23; H126 2.25 -0.03 18.20"}, "run_times": ["relaxations with the learned potential PET-MAD and D3(BJ) (118 atoms): 44 s on 8 vCPUs (AMD EPYC).", "r²SCAN+rVV10 relaxation in our DFT code, with the learned potential PET-MAD choosing the steps, 8 runs (118 to 126 atoms): 51 to 468 s each on 16 vCPUs (AMD EPYC, Intel Xeon).", "r²SCAN+rVV10 single point in our DFT code, with a search for lower electronic states, 8 runs (118 to 126 atoms): 91 to 343 s each on 16 vCPUs (AMD EPYC, AMD EPYC 9755, Intel Xeon).", "search for the step's paths with the learned potential PET-MAD and D3(BJ), 2 runs (126 atoms): 1,424 to 2,657 s each on 16 vCPUs (AMD EPYC).", "r²SCAN+rVV10 relaxation of a molecule in our DFT code, with the learned potential PET-MAD choosing the steps (8 atoms): 16 s on 8 vCPUs (AMD EPYC).", "r²SCAN+rVV10 single point of a molecule in our DFT code, with a search for lower electronic states (8 atoms): 25 s on 8 vCPUs (AMD EPYC).", "r²SCAN+rVV10 search for saddles and their ends in our DFT code, with the learned potential PET-MAD choosing the steps, 2 runs (126 atoms): 18,627 to 20,870 s each on 16 vCPUs (AMD EPYC).", "search for the lowest product with the learned potential PET-MAD and D3(BJ) (126 atoms): 336 s on 16 vCPUs (AMD EPYC).", "rev-vdW-DF2 single point of a molecule in our DFT code, with a search for lower electronic states (8 atoms): 11 s on 8 vCPUs (AMD EPYC).", "RPBE single point of a molecule in our DFT code, with a search for lower electronic states (8 atoms): 6 s on 8 vCPUs (AMD EPYC).", "HSE06-D3(BJ) single point of a molecule in our DFT code, with a search for lower electronic states (8 atoms): 13 s on 8 vCPUs (AMD EPYC).", "ωB97M-V single point of a molecule in our DFT code, with a search for lower electronic states (8 atoms): 54 s on 8 vCPUs (AMD EPYC).", "rev-vdW-DF2 single point in our DFT code, with a search for lower electronic states, 4 runs (118 to 126 atoms): 78 to 193 s each on 16 vCPUs (AMD EPYC, Intel Xeon, Intel Xeon 6975P-C).", "RPBE single point in our DFT code, with a search for lower electronic states, 4 runs (118 to 126 atoms): 59 to 119 s each on 16 vCPUs (AMD EPYC, Intel Xeon).", "HSE06-D3(BJ) single point in our DFT code, with a search for lower electronic states, 4 runs (118 to 126 atoms): 16 to 18 s each on one H100.", "ωB97M-V single point in our DFT code, with a search for lower electronic states (118 atoms): 39 s on one H200.", "ωB97M-V single point in our DFT code, with a search for lower electronic states, 3 runs (126 atoms): 40 to 42 s each on one H100.", "r²SCAN+rVV10 force constants by finite differences in our DFT code, 4 runs (118 to 126 atoms): 555 to 2,310 s each on 16 vCPUs (AMD EPYC, AMD EPYC 9755, Intel Xeon).", "r²SCAN+rVV10 force constants by finite differences in our DFT code (8 atoms): 80 s on 8 vCPUs (AMD EPYC)."]}